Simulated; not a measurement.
{"formula": "PdTe2", "space_group": "P-3m1", "property": "relaxed structure and ground state", "method": {"name": "r²SCAN0", "program": "dft", "in_general": "The crystal is relaxed with density functional theory in a plane-wave PAW code, using r²SCAN0, a hybrid of r²SCAN with a quarter of exact exchange, with spin. DFT starts from a learned potential's guess (PET-MAD or PET-OMat) where that lies near the starting structure, and from the starting structure too where the guess goes far. A few collinear magnetic orders are tried wherever a moment survives, and the relaxation keeps the starting symmetry unless such an order lowers it. All this is at 0 K, for perfectly ordered crystals, without zero-point energy, spin–orbit coupling, a Hubbard U or long-range dispersion forces. Here r²SCAN relaxes each crystal first and searches its magnetic orders. r²SCAN0 then relaxes it again on a coarser k-mesh, and its energy is corrected to the usual mesh by the change that r²SCAN shows between the two. In HSE06, where we tested it, that leaves an error of about 2 meV per atom in an insulator, and up to 20 in a metal. Where both functionals give a crystal no moments and a gap of over 0.15 eV, and r²SCAN shows that the coarser mesh displaces its structure, that is corrected in the same way."}, "notes": ["r²SCAN0 began from r²SCAN's result, and ran on a coarser k-mesh. Its energy is corrected to the usual mesh by the change that r²SCAN shows between the two, which in a metal leaves it uncertain by 5 to 20 meV per atom."], "values": {"volume_Å3_per_atom": 24.76, "density_g_per_cm3": 8.09, "formation_energy_eV_per_atom": -0.359, "band_gap_eV": 0.0, "magnetic_order": "none"}, "structure": {"cell": {"a": 4.036, "c": 5.265}, "sites": [["Pd", "1a", 0, 0, 0], ["Te", "2d", "1/3", "2/3", 0.2546]], "relaxed_in": "r²SCAN0", "starting_structure": "a measured one from the Crystallography Open Database", "before_relaxation": {"space_group": "P-3m1", "cell": {"a": 4.024, "c": 5.113}, "sites": [["Pd", "1a", 0, 0, 0], ["Te", "2d", "1/3", "2/3", 0.2663]]}}, "measured": ["Measured at 113 K: a = 4.024 Å and c = 5.113 Å (Pell et al., Acta Crystallographica C, 1996; COD 2004955). The relaxed volume is 3.6% larger. In the measured cell, the relaxed fractional coordinates put every atom within 0.06 Å of its measured place. One Te atom's 3 nearest Te in the measured crystal lie at a mean of 3.33 Å, and in the relaxed one the same atoms lie at a mean of 3.48 Å. Either the calculation or the measurement may be at fault, since published coordinates are often much less sure than the cell."], "notes_on_the_results": {"notes": ["Relaxed PdTe₂: space group P-3m1, 3 atoms in the primitive cell, 24.76 Å³ per atom, 8.09 g/cm³", "Neighbours: Pd has 6 Te at 2.69 Å [PdTe₆ octahedron, angles 83 to 97°]. Te has 3 Pd at 2.69 Å.", "The strongest bonds, judged by their lengths, form layers, and the shortest contact between those is Te–Te at 3.48 Å.", "Formation energy: −0.359 eV per atom, from fcc Pd (space group Fm-3m, ferromagnetic in the lowest state that our search found in r²SCAN0, unlike the real metal) and trigonal Te (space group P3_121).", "Magnetism: no moments. No lower state with moments came from a search in r²SCAN, or from a start with high spins in r²SCAN0. r²SCAN0 wasn't started with opposed spins, with which it often opens a gap in a salt whose d levels are partly filled. So such a state may lie lower.", "r²SCAN had relaxed the crystal to 25.05 Å³ per atom.", "Band gap (r²SCAN0): none, so it is a metal."]}, "run_times": {"this_calculation": ["r²SCAN single point, 12 runs: from 4 s (3 atoms, 486 k-points, light settings) to 19 s (3 atoms, 3,757 k-points) on 4 vCPUs, summing to 1.9 min.", "r²SCAN relaxation (3 atoms, 486 k-points, 6 steps): 14 s on 4 vCPUs (Intel Xeon).", "r²SCAN relaxation (3 atoms, 3,328 k-points, 4 steps): 27 s on 16 vCPUs (Intel Xeon).", "r²SCAN+U single point, 11 runs: from 4 s (3 atoms, 525 k-points, spin-polarised, light settings) to 30 s (6 atoms, 288 k-points, spin-polarised, light settings) on 4 vCPUs, summing to 2.7 min.", "r²SCAN0 single point, 4 runs (3 atoms, 288 k-points): from 37 s to 3.1 min (spin-polarised) on 16 vCPUs, summing to 7.5 min.", "PBEsol+U single point (3 atoms, 36 k-points, spin-polarised): 4 s on 4 vCPUs (Intel Xeon).", "r²SCAN0 relaxation (3 atoms, 288 k-points, 7 steps): 2.2 min on 16 vCPUs (AMD EPYC).", "Together these used 3.0 vCPU-hours."]}}